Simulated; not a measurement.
{"material": "amorphous Si₅₅Al₃₄Mg₁₁ oxide", "family": "silicate glasses and oxynitrides", "design": {"base": "Si", "second": "Al", "second_percent": 34, "third": "Mg", "third_percent": 11, "fourth": null, "fourth_percent": 0, "nitrogen": 0}, "nominal_atomic_percent": {"Al": 12.5, "Mg": 4.04, "O": 63.24, "Si": 20.22}, "method": "One cell of this glass, which learned potentials quenched from the melt and DFT then relaxed. One cell's values scatter about the glass's. Springs kept the hot anions from pairing. So fast a quench leaves more disorder than a real glass has, and the composition may really crystallise or unmix. VASP then calculated the cells in r²SCAN+rVV10 at one k-point, without spin. A cell counts as relaxed if no force is over 0.15 eV/Å. A learned potential proposes how the ions follow a strain or a field, and directions in which it slides are pinned. That can leave one cell's modulus a fifth too high. The moduli are Voigt's averages, an upper bound. Neighbours are counted within 1.32 times the cation's usual distance to its three nearest anions, and their means are over the cations. The mean bond length averages each kind of bond's median. The formation energy is from the elements' crystals and molecules, whose runs had their own cutoff and k-meshes, with no correction. The electrons' responses are plain r²SCAN's. The spectrum is of independent electrons on a finer mesh, with the empty bands raised by HSE06's shift. Tauc's line is fitted where α is 30,000 to 200,000 per cm, and no gap is given where it ends well below the cells' lowest transitions. The index is at 633 nm, from ε∞ in a finite field, with that spectrum's dispersion.", "check_against_measurements": {"summary": "Against measurements on dense films and bulk glasses of oxides and oxynitrides, this method's mean error, and its root-mean-square error in a change, were: density 1% low and 5% (45 cases); Young's modulus 18% low and 21% (29 cases); index 1% high and 3% (34 cases); dielectric constant κ 3% low and 37% (76 cases); Tauc gap 13% low and 23% (31 cases, and 1 with no value). Over amorphous materials of all sorts, they were 1% high and 2% for 50 bond lengths, and 1% high and 13% for 53 coordination numbers. No formation energy or thermal conductivity was compared.", "properties": {"density": {"bar": "met", "least_change_taken_as_resolved": "12%"}, "Young's modulus": {"bar": "missed, with an error in a change of 21% (23% among films), against a bar of 11% and 64% for predicting no change", "least_change_taken_as_resolved": "26%"}, "refractive index": {"bar": "missed, with an error in a change of 4.1% among films, against a bar of 3.5% and 19% for predicting no change", "least_change_taken_as_resolved": "7%"}, "dielectric constant κ": {"bar": "missed, with an error in a change of 37% (45% among films), against a bar of 15% and 90% for predicting no change", "least_change_taken_as_resolved": "57%"}, "Tauc gap": {"bar": "missed, with an error in a change of 23%, against a bar of 9% and 39% for predicting no change", "least_change_taken_as_resolved": "26%"}, "mean bond length": {"bar": "missed, with an error in a change of 2.7% among films, against a bar of 2% and 22% for predicting no change", "least_change_taken_as_resolved": "4%"}, "mean coordination number": {"bar": "missed, with an error in a change of 13% (15% among films), against a bar of 10% and 69% for predicting no change", "least_change_taken_as_resolved": "17%"}}}, "atoms_in_the_cell": {"Al": 12, "Mg": 4, "O": 62, "Si": 20}, "density_g_per_cm3": 2.595, "youngs_modulus_gpa": 92.896, "mean_coordination": 4.222, "mean_bond_length_angstrom": 1.727, "formation_energy_ev_per_atom": -3.024, "bulk_modulus_gpa": 69.038, "shear_modulus_gpa": 36.409, "failures": [], "structure_from_the_learned_potential": {"cubic_cell_side_angstrom": 10.822, "positions_angstrom": {"Al": [[6.698, 3.186, 2.937], [8.61, 0.905, 6.9], [6.774, 1.087, 9.332], [3.613, 6.802, 5.995], [3.763, 8.153, 1.624], [0.937, 6.447, 0.541], [2.265, 1.718, 3.686], [9.002, 0.058, 3.962], [0.987, 4.064, 10.316], [2.591, 9.028, 7.128], [0.303, 9.312, 0.371], [2.609, 4.626, 4.687]], "Mg": [[3.32, 3.096, 8.967], [8.706, 2.724, 10.651], [2.786, 1.471, 6.359], [2.308, 5.652, 8.151]], "O": [[3.617, 8.695, 5.588], [10.083, 9.66, 4.421], [6.092, 3.72, 6.888], [2.48, 3.349, 0.069], [8.135, 6.748, 10.739], [0.834, 2.005, 6.638], [3.038, 7.435, 7.615], [7.4, 10.732, 4.611], [1.044, 9.398, 6.478], [9.383, 1.266, 5.328], [8.019, 5.534, 5.618], [1.325, 4.822, 3.543], [2.956, 2.915, 4.78], [1.603, 9.776, 10.224], [0.962, 1.084, 9.042], [8.848, 0.211, 2.194], [3.303, 1.097, 10.228], [1.431, 3.581, 8.475], [0.107, 6.888, 2.297], [2.496, 5.417, 6.22], [3.836, 5.999, 4.27], [4.192, 4.795, 8.487], [6.875, 9.613, 0.908], [10.058, 3.778, 5.538], [2.179, 7.392, 1.41], [5.613, 4.546, 2.995], [5.409, 6.172, 6.466], [6.291, 6.889, 4.172], [10.7, 7.634, 10.567], [10.4, 3.105, 9.9], [9.454, 5.042, 3.35], [7.796, 3.283, 4.255], [7.405, 3.348, 1.266], [2.922, 8.898, 3.045], [8.86, 7.93, 8.616], [5.007, 10.158, 3.836], [0.271, 4.811, 1.113], [1.512, 5.709, 9.916], [7.307, 7.946, 6.458], [5.922, 7.821, 9.986], [5.835, 10.49, 9.511], [9.495, 1.99, 7.931], [6.681, 2.841, 9.719], [2.83, 1.554, 2.071], [0.572, 9.393, 2.042], [5.955, 5.195, 0.095], [9.28, 9.423, 0.067], [6.077, 1.573, 2.929], [8.737, 10.059, 7.229], [1.085, 7.856, 4.363], [4.833, 2.776, 0.695], [8.102, 0.852, 10.529], [2.71, 0.252, 4.694], [4.906, 6.957, 2.014], [0.551, 1.941, 3.938], [9.883, 7.789, 6.216], [6.916, 1.311, 7.536], [6.752, 5.715, 8.591], [4.278, 9.319, 0.506], [5.413, 1.435, 5.431], [2.94, 10.497, 8.005], [4.231, 2.046, 7.606]], "Si": [[3.328, 2.139, 0.698], [5.692, 9.33, 10.608], [6.849, 6.644, 5.649], [5.562, 5.023, 7.707], [2.23, 0.157, 9.384], [0.112, 8.717, 5.372], [6.022, 0.569, 4.163], [10.688, 2.281, 5.347], [6.143, 3.593, 0.248], [5.64, 2.16, 6.842], [0.077, 5.285, 2.698], [6.652, 6.393, 10.074], [8.808, 4.418, 4.715], [8.709, 8.483, 7.089], [1.255, 8.113, 2.748], [0.217, 2.374, 8.366], [5.18, 6.048, 3.29], [8.209, 10.505, 0.847], [3.546, 9.731, 4.314], [9.146, 7.867, 10.163]]}}, "structure_relaxed_by_dft": {"cubic_cell_side_angstrom": 10.811, "positions_angstrom": {"Al": [[6.688, 3.183, 2.925], [8.607, 0.911, 6.906], [6.765, 1.093, 9.31], [3.615, 6.793, 5.997], [3.752, 8.156, 1.614], [0.938, 6.441, 0.537], [2.261, 1.715, 3.699], [9.003, 0.067, 3.953], [0.994, 4.058, 10.309], [2.608, 9.013, 7.134], [0.308, 9.302, 0.361], [2.609, 4.624, 4.688]], "Mg": [[3.344, 3.085, 8.98], [8.696, 2.729, 10.634], [2.782, 1.452, 6.374], [2.327, 5.647, 8.153]], "O": [[3.611, 8.678, 5.583], [10.099, 9.68, 4.434], [6.087, 3.718, 6.856], [2.471, 3.342, 0.101], [8.108, 6.751, 10.742], [0.832, 1.998, 6.636], [3.057, 7.425, 7.623], [7.398, 10.695, 4.573], [1.053, 9.369, 6.496], [9.361, 1.269, 5.329], [8.008, 5.535, 5.619], [1.334, 4.817, 3.535], [2.954, 2.909, 4.793], [1.615, 9.737, 10.194], [0.951, 1.059, 9.038], [8.854, 0.226, 2.186], [3.294, 1.101, 10.216], [1.454, 3.556, 8.482], [0.11, 6.882, 2.294], [2.491, 5.415, 6.219], [3.836, 5.99, 4.271], [4.2, 4.78, 8.481], [6.868, 9.606, 0.905], [10.04, 3.777, 5.543], [2.177, 7.392, 1.396], [5.603, 4.54, 2.981], [5.405, 6.168, 6.459], [6.286, 6.89, 4.159], [10.683, 7.623, 10.557], [10.402, 3.091, 9.901], [9.444, 5.045, 3.355], [7.785, 3.278, 4.245], [7.392, 3.349, 1.257], [2.908, 8.888, 3.042], [8.841, 7.92, 8.612], [4.996, 10.141, 3.823], [0.266, 4.805, 1.11], [1.515, 5.699, 9.906], [7.289, 7.952, 6.451], [5.891, 7.818, 9.971], [5.834, 10.479, 9.484], [9.485, 1.996, 7.935], [6.66, 2.844, 9.692], [2.838, 1.532, 2.09], [0.57, 9.393, 2.033], [5.927, 5.191, 0.088], [9.269, 9.421, 0.062], [6.076, 1.564, 2.906], [8.727, 10.057, 7.236], [1.082, 7.845, 4.362], [4.826, 2.765, 0.693], [8.085, 0.86, 10.513], [2.699, 0.245, 4.701], [4.893, 6.959, 2.005], [0.544, 1.94, 3.936], [9.863, 7.785, 6.207], [6.917, 1.317, 7.519], [6.755, 5.711, 8.58], [4.266, 9.337, 0.509], [5.415, 1.424, 5.41], [2.949, 10.504, 7.983], [4.24, 2.041, 7.602]], "Si": [[3.322, 2.127, 0.713], [5.679, 9.331, 10.593], [6.838, 6.648, 5.64], [5.567, 5.016, 7.693], [2.232, 0.147, 9.371], [0.118, 8.711, 5.376], [6.021, 0.556, 4.139], [10.67, 2.28, 5.349], [6.126, 3.592, 0.24], [5.641, 2.154, 6.819], [0.078, 5.278, 2.696], [6.631, 6.392, 10.064], [8.791, 4.418, 4.717], [8.691, 8.481, 7.087], [1.253, 8.113, 2.745], [0.223, 2.364, 8.37], [5.173, 6.046, 3.28], [8.201, 10.504, 0.843], [3.536, 9.717, 4.311], [9.127, 7.86, 10.159]]}}, "run_times": ["melt and quench on the learned potential PET-MAD-S 1.6 (with VASP's single points, to correct its pressure), 6 runs (98 to 103 atoms): 3,724 to 5,582 s each on 4 vCPUs (AMD EPYC, Intel Xeon).", "r²SCAN+rVV10 relaxation in VASP, 6 runs (98 to 103 atoms): 219 to 422 s each on 16 vCPUs (AMD EPYC, Intel Xeon).", "r²SCAN response to a field in VASP, 4 runs (98 to 103 atoms): 1,056 to 1,405 s each on 16 vCPUs (AMD EPYC).", "r²SCAN+rVV10 force constants in VASP, 4 runs (98 to 103 atoms): 372 to 753 s each on 16 vCPUs (AMD EPYC, Intel Xeon).", "r²SCAN+rVV10 elastic constants in VASP, 6 runs (98 to 103 atoms): 585 to 1,108 s each on 16 vCPUs (AMD EPYC, Intel Xeon).", "HSE06 levels in VASP, 4 runs (98 to 103 atoms): 135 to 177 s each on 16 vCPUs (AMD EPYC).", "r²SCAN optical spectrum in VASP, 4 runs (98 to 103 atoms): 294 to 522 s each on 16 vCPUs (AMD EPYC, Intel Xeon).", "r²SCAN response to a field in VASP (again, by damped steps, as the Born charges had missed their sum rule) (98 atoms): 873 s on 16 vCPUs (Intel Xeon)."]}